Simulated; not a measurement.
{"formula": "MnCo5", "space_group": "P4/mmm", "property": "relaxed structure and formation energy", "method": {"name": "r²SCAN", "program": "dft", "known_error": "On magnetic metals in our tests, it missed measured formation enthalpies by 0.08 eV per atom and volumes by 2% on average. Its competing phases and elements may have used any of our builds. Put on one zero, their energies agreed within 0.13 meV per atom in nine of ten, but about one magnetic run in fifty ended in another state."}, "notes": ["A learned potential took the relaxation's first steps, and DFT finished it. No distortion of lower symmetry was looked for, except any that an order of spins or orbitals brings, so the crystal may be unstable against one.", "The hull is built from a list of measured and predicted phases of these elements, in the same method. Most of those were relaxed by a learned potential and then loosely by DFT, which in a few left the potential's cell as it was.", "In our tests the cohesive energies of 22 transition metals missed by 0.4 eV per atom on average, and a compound carries its elements' errors in proportion.", "The states at the Fermi level are averaged over about 0.1 eV.", "A label such as Co1 counts that element's sites, in the structure's order.", "The formation energy is relative to antiferromagnetic δ-Mn (lower in r²SCAN than its usual form) and ferromagnetic fcc Co (lower in r²SCAN than its usual form).", "Our list of phases has no other structure of this formula, so none was compared.", "r²SCAN puts the magnetic metals Cr, Fe and Co too low in energy beside many of their compounds, so one that has been made can seem unstable, most of all where that element is among its competing phases. In our tests, the formation energies of CoSb, Co₂P, Zr₂Co, HfCo₂, FeGe, FeSi and Cr₃Si lay about 0.1 to 0.2 eV per atom above measured ones, but those of Pt's alloys with Cr or Fe (CrPt₃, FePt, FePt₃ and Fe₃Pt) lay about as far below.", "r²SCAN can give a metal moments that are too large, or that the real one lacks, and can choose the wrong order."], "caution": "Some of these results are doubtful; see the notes after them.", "structure": {"cell": {"a": 2.824, "c": 8.549}, "sites": [["Mn", "1a", 0, 0, 0], ["Co", "1d", 0.5, 0.5, 0.5], ["Co", "2g", 0, 0, 0.3367], ["Co", "2h", 0.5, 0.5, 0.1776]], "relaxed_in": "r²SCAN", "before_relaxation": {"source": "a calculated one from the Alexandria database", "space_group": "P4/mmm", "cell": {"a": 2.471, "c": 10.59}, "sites": [["Mn", "1a", 0, 0, 0], ["Co", "1d", 0.5, 0.5, 0.5], ["Co", "2g", 0, 0, 0.3328], ["Co", "2h", 0.5, 0.5, 0.1655]]}}, "values": {"formation_energy_eV_per_atom": -0.07, "energy_above_hull_meV_per_atom": 6, "cohesive_energy_eV_per_atom": 4.55, "band_gap_eV": 0.0, "states_at_fermi_level_per_eV_per_atom": 0.93, "unenhanced_sommerfeld_coefficient_mJ_per_K2_per_mol_of_atoms": 2.2, "density_g_per_cm3": 8.52, "volume_Å3_per_atom": 11.36, "magnetic_order": "ferromagnetic", "kind_of_order_is_decided_in_this_method": true, "net_moment_μB_per_formula_unit": 12.88, "dimensions_of_bonding": 3, "is_polar": false, "nearest_neighbours_Å": {"Co–Co": 2.42, "Mn–Co": 2.51}, "neighbours": {"Mn": "10 Co (8 at 2.51 and 2 at 2.88 Å) and 4 Mn at 2.82 Å", "Co1": "14 Co (8 at 2.44, 2 at 2.76 and 4 at 2.82 Å)", "Co2": "13 Co (8 at 2.42 to 2.44 and 5 at 2.79 to 2.82 Å) and 1 Mn at 2.88 Å", "Co3": "9 Co (4 at 2.42, 1 at 2.76 and 4 at 2.82 Å) and 4 Mn at 2.51 Å"}, "lowest_mixture_of_other_formulas": [{"formula": "MnCo2", "space_group": "Cmmm", "share_of_atoms": 0.5, "formation_energy_eV_per_atom": -0.151, "structure_is_from": "our own calculations"}, {"formula": "Co", "share_of_atoms": 0.5}], "energy_above_that_mixture_meV_per_atom": 6}, "notes_on_the_results": {"notes": ["The crystal's relaxation moved far from the starting structure."]}, "run_times": {"relaxation_and_ground_state": ["The learned potential PET-OMat, first guess at the structure, which DFT may not use (6 atoms): 11 s on 4 vCPUs (AMD EPYC).", "r²SCAN single point, 30 runs (spin-polarised): from 9 s (6 atoms, 600 k-points, light settings) to 40 s (12 atoms, 300 k-points, light settings) on 4 vCPUs (AMD EPYC), summing to 11 min.", "r²SCAN single point, 4 runs (12 atoms, 400 k-points, spin-polarised, light settings): 12 to 14 s each on 16 vCPUs (AMD EPYC), summing to 52 s.", "r²SCAN relaxation (6 atoms, 576 k-points, spin-polarised, 13 steps): 57 s on 4 vCPUs (AMD EPYC).", "r²SCAN relaxation, 6 runs (spin-polarised): from 9 s (6 atoms, 588 k-points, 5 steps) to 26 s (12 atoms, 270 k-points, 7 steps) on 16 vCPUs (AMD EPYC), summing to 1.7 min.", "r²SCAN single point with band energies (6 atoms, 1,296 k-points, bands at 288 k-points, spin-polarised): 9 s on 16 vCPUs (AMD EPYC).", "Together these used 90 vCPU-minutes."]}}